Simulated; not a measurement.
{"formula": "Cs3Sc2PuTe6", "space_group": "C2/m", "property": "magnetic ground state among collinear orders", "method": {"name": "r²SCAN+rVV10", "program": "dft", "known_error": "On compounds of Ce, Yb and the actinides in our tests, it told rightly whether a magnet has a net moment or is an antiferromagnet in 29 of 41, and gave moments to 30 of 43 that have no magnetic order."}, "notes": ["The moments are spins alone, and a site's is that within a sphere whose radius is about 0.4 of its atom's shortest bond.", "The values with spin–orbit coupling rest on a further run, with no atom moved and the spins started along c. All the others leave it out. A small change in an actinide's spin doesn't show that the coupling matters little.", "A partly filled 5f shell has several states in r²SCAN, and a calculation can end in one that is up to 0.1 eV per atom above the lowest, with another gap and another ranking of the magnetic orders.", "The moments on plutonium are the spins alone, without the orbital moment, which opposes the spin and is usually as large or larger. The real moments on plutonium, and their order, may be quite different, or they may vanish. With five 5f electrons plutonium's real moment is about 1 μB at most, and with six it is zero, so a larger spin here doesn't mean a larger real moment.", "With moments on an open 5f shell, the gap in r²SCAN+rVV10 was typically one to two thirds of HSE06's in our tests, both without spin–orbit coupling, which may narrow them.", "The nearest spins form triangles, whose three spins can't all be opposed. So a non-collinear order, which this search leaves out, may be lower."], "caution": "Some of these results are doubtful; see the notes after them.", "values": {"magnetic_order": "antiferromagnetic", "kind_of_order_is_decided_in_this_method": true, "net_moment_μB_per_formula_unit": 0.0, "site_moments_μB": {"Pu": [4.96, -4.96]}, "with_spin_orbit": {"sizes_of_spin_moments_μB": {"Pu": 4.77}}, "without_it_on_the_same_k_points": {"sizes_of_spin_moments_μB": {"Pu": 4.96}}, "list_of_orders": [{"order": "the ground state's order (spins opposed in all of the Pu–Pu pairs at 7.64 Å, half at 7.68 Å and none at 9.16 Å)", "energy_meV_per_magnetic_atom": -106}, {"order": "spins opposed in all of the Pu–Pu pairs at 7.64 Å, half at 7.68 Å and all at 9.16 Å", "energy_meV_per_magnetic_atom": -0.6}, {"order": "parallel spins", "energy_meV_per_magnetic_atom": 0}, {"order": "spins opposed in none of the Pu–Pu pairs at 7.64 Å, all at 7.68 Å and all at 9.16 Å", "energy_meV_per_magnetic_atom": 0.1}]}, "structure": {"cell": {"a": 7.655, "b": 13.283, "c": 9.158, "beta": 106.22}, "sites": [["Cs", "2a", 0, 0, 0], ["Cs", "4g", 0, 0.339, 0], ["Sc", "4h", 0, 0.1673, 0.5], ["Pu", "2d", 0, 0.5, 0.5], ["Te", "4i", 0.2113, 0, 0.6834], ["Te", "8j", 0.237, 0.325, 0.6861]], "relaxed_in": "r²SCAN+rVV10", "starting_structure": "a calculated one from the Alexandria database"}, "ground_state": {"method": "r²SCAN+rVV10", "program": "dft", "energy_above_hull_meV_per_atom": 9}, "notes_on_the_results": {"notes": ["By their coarse meshes of k-points, the list's energies can be several meV off.", "Spins are opposed in 2/3 of the Pu–Pu pairs at 7.66 Å and in none at 9.16 Å. The spins form alternating (110) layers, 6.4 Å apart. With its spins parallel, the net moment is 5.00 μB per formula unit, which counts the spin outside the spheres too.", "This is the lowest state found from six collinear starts. The list's distances and energies, per Pu, are from rougher runs with fewer k-points, on the structure relaxed from parallel spins. With the two compared states relaxed and with the full k-points, this state lies 1.2 meV per Pu below parallel spins. The list leaves out further states, from +0.2 up.", "In its magnetic order, a distortion strains the crystal by up to 0.2%, which is averaged out in the structure that is given.", "The list's differences are far larger than the final runs', so its states probably have other fillings of the orbitals, and those differences aren't couplings of the spins.", "The ground state's band edges weren't searched for again with spin–orbit coupling, so its gap with that may be too wide."]}}